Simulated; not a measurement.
{"step": "MoOF3* → MoF3* + O*", "face": "Mo(111)", "about": "Part of a network of reactions for the thermal atomic layer deposition of Mo on itself. The slab was cut from the crystal at rev-vdW-DF2's lattice (a = 3.149 Å), and is 9.7 Å thick, with its lowest 50% of atoms held. In rev-vdW-DF2 its surface energy is 8% above that of the lowest face that was tried, (110). In rev-vdW-DF2's tests of this slab with Cl, CO and an adatom, a finer k-mesh than the energies' moved an energy of adsorption by up to 0.03 eV (1.5%), a wider cell (where the site was the same) by 0.010 eV (0.6%), and more held layers by 0.06 eV (3.7%), where the percentages are of those energies' mean size.", "method": "Plane-wave PAW DFT in our DFT code. rev-vdW-DF2 made the structures and vibrations, from starts that learned potentials proposed, and r²SCAN+rVV10, optB88-vdW and RPBE are single points on those structures. optB88-vdW is close kin to rev-vdW-DF2, so their agreement shows little, and RPBE has no dispersion, so it binds large fragments too weakly. A star marks what is adsorbed. Each fragment is alone in its cell on a clean face, where a film that grows is crowded and rough. Energies are electronic, with no zero-point energy unless they say so. The slab is Mo84, with its lowest 42 atoms held, in a cell of 1.20 nm² by 25 Å, with a dipole correction. Its k-mesh is 2×2 shifted for structures and 3×3 shifted for energies, which are extrapolated from a Gaussian smearing of 0.2 eV. Each energy had a search for lower electronic states. rev-vdW-DF2's also tested for a magnet, and the other methods have spin only where it found one. Wavenumbers are with the slab held still, so by the reduced mass the stretch of a bond to one of its atoms is too low, by up to about half where that atom is much the lighter. Reactants and products are each at their lowest found, and apart, from runs that aren't among those timed here. Atoms count as bonded within 1.22 times the sum of their covalent radii plus 0.1 Å, and hollows of different stacking aren't told apart.", "search": "The learned potential PET-MAD began 18 scans and 40 guesses with the bonds half made, and refined the lowest, which it also tried at 24 other places. Another learned potential climbed from 32 copies of the lowest tops. DFT tried 2 of the lowest paths, and a lower one may exist. Moves between sites and conformers are taken to be faster than the step. One calculator jumped between all these structures, which is the likely cause of any warning on its trajectory's energy.", "known_errors": ["Against 15 barriers of small molecules on Ru, Rh, Ir and NiAl, derived from measurements (three are those of functionals that match molecular beams, one of them RPBE), the mean absolute error was 0.41 eV (46% of the mean size) in rev-vdW-DF2, 0.50 (55%) in r²SCAN+rVV10, 0.35 (39%) in optB88-vdW and 0.16 (18%) in RPBE. On average rev-vdW-DF2 put the 7 from the gas 0.56 eV (77%) too low, the 5 splittings on the surface 0.29 eV (31%) too low and the 3 recombinations 0.28 eV (22%) too high. In rev-vdW-DF2, 29 differences between them of over 0.2 eV (0.87 on average) were 58% off, and 86% had the right sign. So rev-vdW-DF2 missed our pass mark (0.2 eV and 25%, with differences under 50% off and 85% right in sign). RPBE met it. Trends between faces are barely tested. No measured case had a halogen, a precursor or a large ligand, or was on Mo or a silicide.", "In all 26 whole reactions that were checked against tabulated enthalpies (of metal halides, carbonyls and RuO₄), all four methods put the way from the gaseous precursor to the film too far uphill, by a mean 1.6 to 1.9 eV a molecule (47% to 57% of the mean size). Their spread doesn't show this error, and how it's shared among the steps is unknown.", "A random 162 steps were searched again on PET-MAD alone, about three times as hard and from another seed. In rev-vdW-DF2 its top was over 0.1 eV lower (about 14% of a typical barrier) in 24, and that much higher in 11. Only 10 of the lower ones were converged saddles that lead to the products, and those were at most 0.5 eV lower.", "As a test of the program alone, VASP made r²SCAN+rVV10 single points on the same structures for 1099 steps of smaller fragments without spin. Its barriers differed from our DFT code's by a mean 0.004 eV (0.6% of their mean size), and by at most 0.03."], "outcome": "The top is a saddle that was converged on DFT's forces, with a negative curvature along its mode. DFT relaxations from its two sides gave the structures before and after it. Those could stop at 0.05 eV/Å, so either may be a shelf and no true minimum.", "top_above_the_reactants_eV": {"rev-vdW-DF2": 0.69, "r²SCAN+rVV10": 0.82, "optB88-vdW": 0.69, "RPBE": 0.54, "range": "0.28 eV, 41% of their mean size (0.13 eV without RPBE)"}, "reaction_energy_eV": {"rev-vdW-DF2": -0.4, "r²SCAN+rVV10": -0.33, "optB88-vdW": -0.37, "RPBE": -0.46, "range": "0.13 eV, 33% of their mean size (0.07 eV without RPBE)", "signs": "agree"}, "rates": {"about": "By transition-state theory, at kT/h over the highest in free energy of the top and the two sides, with no tunnelling, diffusion or count of equivalent paths. Where two fragments meet, a constant is per site, and is to be multiplied by both coverages. The adsorbate's atoms vibrate harmonically on a rigid slab, with imaginary modes and those under 50 cm⁻¹ raised to that, which understates the entropy of what is loosely bound.", "°C": [200, 300, 400], "forward": {"rev-vdW-DF2_zero_point_change_to_the_top_eV": -0.02, "rev-vdW-DF2_prefactor_over_the_top_at_300_°C_per_s": "5.6e+12", "log10_rate_constant_per_s": {"rev-vdW-DF2": [5.6, 6.8, 7.7], "r²SCAN+rVV10": [4.2, 5.7, 6.8], "optB88-vdW": [5.6, 6.9, 7.8], "RPBE": [7.2, 8.2, 8.9], "range": [3.0, 2.5, 2.1], "range_without_RPBE": [1.4, 1.2, 1.0]}}, "backward": {"rev-vdW-DF2_zero_point_change_to_the_top_eV": -0.01, "rev-vdW-DF2_prefactor_over_the_top_at_300_°C_per_s": "4.7e+12", "log10_rate_constant_per_s": {"rev-vdW-DF2": [1.2, 3.2, 4.6], "r²SCAN+rVV10": [0.5, 2.6, 4.1], "optB88-vdW": [1.5, 3.5, 4.9], "RPBE": [2.2, 4.0, 5.3], "range": [1.7, 1.4, 1.2], "range_without_RPBE": [1.0, 0.9, 0.8]}}}, "in_rev-vdW-DF2": {"apart": {"MoOF3*": "Mo to 7 Mo; F to 2 Mo; F to 1 Mo (×2); O to 2 Mo", "MoF3*": "Mo to 7 Mo; F to 1 Mo (×3)", "O*": "O to 4 Mo"}, "along_the_path": {"before": {"eV_against_the_top_on_the_structures_mesh": -0.65, "parting_Mo1–O5_Å": 1.98, "bonded": "Mo to 7 Mo; F to 2 Mo; F to 1 Mo (×2); O to 2 Mo"}, "top": {"eV_against_the_top_on_the_structures_mesh": 0.0, "parting_Mo1–O5_Å": 2.69, "bonded": "Mo to 7 Mo; F to 1 Mo (×3); O to 2 Mo"}, "after": {"eV_against_the_top_on_the_structures_mesh": -0.85, "parting_Mo1–O5_Å": 3.69, "bonded": "Mo to 7 Mo; F to 1 Mo (×3); O to 4 Mo"}}, "at_the_top": {"bonds_to_the_slab_Å": {"Mo1–Mo(s)": [2.49, 2.63, 2.65, 2.71, 3.05, 3.08, 3.08], "F2–Mo(s)": [2.14], "F3–Mo(s)": [2.04], "F4–Mo(s)": [2.05], "O5–Mo(s)": [1.93, 2.07]}, "own_bonds_Å": {"Mo1–F2": 2.12, "Mo1–F3": 2.21, "Mo1–F4": 2.13}, "bader_charge_e": -2.1, "bader_charges_e": {"Mo1": 0.93, "F2": -0.68, "F3": -0.68, "F4": -0.67, "O5": -1.0}, "work_function_eV": {"clean": 4.27, "with_it": 5.05}, "d_band_centre_of_the_bonded_atoms_when_clean_eV": -0.17, "largest_move_of_a_slab_atom_Å": 0.23, "wavenumbers_cm-1": "173i 110 117 134 150 168 196 211 221 264 304 419 436 458 563", "structure_Å": "Mo1 0.00 0.00 0.95; F2 -0.72 -1.64 2.08; F3 -0.60 1.79 2.10; F4 1.78 -0.24 2.10; O5 -2.68 -0.22 1.12; Mo(s) -0.03 0.03 -1.54; Mo(s) 0.81 -2.43 -0.70; Mo(s) 1.67 1.98 -0.71; Mo(s) -2.57 0.56 -0.64; Mo(s) -1.75 -1.84 0.22; Mo(s) 2.49 -0.41 0.18; Mo(s) -0.78 2.48 0.20"}}, "run_times": ["a search for a fragment's poses with the learned potential PET-MAD (89 atoms): 608 s on 16 vCPUs (Intel Xeon).", "a search for a step's saddles with the learned potential PET-MAD (89 atoms): 936 s on 16 vCPUs (AMD EPYC).", "rev-vdW-DF2 search for a saddle and its ends in our DFT code, with the learned potential PET-MAD choosing the steps (89 atoms): 2,432 s on 16 vCPUs (Intel Xeon).", "rev-vdW-DF2 relaxation of a slab in our DFT code (84 atoms): 71 s on 16 vCPUs (Intel Xeon).", "rev-vdW-DF2 single point on a slab in our DFT code, with a search for lower electronic states, 3 runs (84 to 89 atoms): 55 to 1,009 s each on 16 vCPUs (AMD EPYC, Intel Xeon).", "r²SCAN+rVV10 single point on a slab in our DFT code, with a search for lower electronic states, 2 runs (84 to 89 atoms): 183 to 326 s each on 16 vCPUs (AMD EPYC, Intel Xeon).", "optB88-vdW single point on a slab in our DFT code, with a search for lower electronic states, 2 runs (84 to 89 atoms): 81 to 93 s each on 16 vCPUs (AMD EPYC, Intel Xeon).", "RPBE single point on a slab in our DFT code, with a search for lower electronic states, 2 runs (84 to 89 atoms): 104 to 168 s each on 16 vCPUs (Intel Xeon).", "searches for saddles and their ends with a learned potential, and not DFT (89 atoms): 38 s on one shared H100.", "rev-vdW-DF2 force constants of an adsorbate by finite differences in our DFT code (89 atoms): 670 s on 16 vCPUs (AMD EPYC)."]}